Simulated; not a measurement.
{"formula": "Ca3ZrSi2O9", "space_group": "P2_1/c", "property": "effective masses", "method": {"name": "r²SCAN without spin–orbit coupling or phonons, as the bare bands' conductivity masses, averaged over each edge's carriers at 300 K", "program": "The DFT code and BoltzTraP2 26.3.1"}, "notes": ["A carrier's mass is the harmonic mean over directions.", "The distance to the next band is the least at one k-point, among the states within 0.1 eV of the edge.", "A density-of-states mass gives the effective density of states at 300 K, and can lie under the conductivity mass where a band isn't parabolic.", "Coordinates of k are in the reciprocal axes of the conventional cell.", "The remaining notes are on the crystal's structure and ground state.", "The gap in r²SCAN is typically 20 to 30% too narrow, by our tests."], "caution": "Some of these results are doubtful; see the notes after them.", "values": {"electron_mass_mₑ": 17, "electron_masses_by_direction_mₑ": {"at 11° from [101]": 11, "along b": 21, "at 24° from a": 29}, "electron_density_of_states_mass_mₑ": 6.2, "effective_density_of_conduction_states_at_300_K_per_cm3": 3.9e+20, "conduction_bottom_at": "Γ", "distance_to_the_next_conduction_band_eV": 0.0, "hole_mass_mₑ": 5.1, "hole_masses_by_direction_mₑ": {"at 17° from the normal to the bc plane": 3.0, "at 17° from c": 7.2, "along b": 8.9}, "hole_density_of_states_mass_mₑ": 6.2, "effective_density_of_valence_states_at_300_K_per_cm3": 3.9e+20, "valence_top_at": "near k = (0.5, 0.26, 0)", "distance_to_the_next_valence_band_eV": 0.0}, "structure": {"cell": {"a": 7.374, "b": 10.181, "c": 10.425, "beta": 91.09}, "sites": [["Ca", "4e", 0.1183, 0.1721, 0.0883], ["Ca", "4e", 0.3646, 0.0788, 0.3871], ["Ca", "4e", 0.3732, 0.6955, 0.4003], ["Zr", "4e", 0.1228, 0.5643, 0.1149], ["Si", "4e", 0.1674, 0.6234, 0.6833], ["Si", "4e", 0.4017, 0.1352, 0.809], ["O", "4e", 0.0856, 0.0047, 0.2532], ["O", "4e", 0.095, 0.111, 0.511], ["O", "4e", 0.1063, 0.7363, 0.2436], ["O", "4e", 0.1418, 0.6191, 0.5308], ["O", "4e", 0.3061, 0.5002, 0.2631], ["O", "4e", 0.3425, 0.6083, 0.0154], ["O", "4e", 0.3557, 0.235, 0.2246], ["O", "4e", 0.3792, 0.1679, 0.9585], ["O", "4e", 0.3834, 0.6063, 0.7265]], "relaxed_in": "r²SCAN", "starting_structure": "a measured one from the Crystallography Open Database"}, "ground_state": {"method": "r²SCAN", "program": "dft", "energy_above_hull_meV_per_atom": 0, "magnetic_order": "none"}, "notes_on_the_results": {"on_the_method": {"known_error": "We have no test on bands as narrow as its electrons' and holes', whose masses depend strongly on the functional, and whose real carriers often hop as small polarons."}}, "run_times": {"this_property": ["r²SCAN single point with band energies, 6 runs (60 atoms, 12 k-points): from 11 s (bands at 1 k-point) to 2.8 min (bands at 181 k-points) on 16 vCPUs (AMD EPYC), summing to 9.2 min.", "BoltzTraP2, band interpolation and Boltzmann transport (60 atoms, 17 bands, 244 irreducible k-points): 4 s on 4 vCPUs (AMD EPYC).", "Together these used 2.5 vCPU-hours."]}}